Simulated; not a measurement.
{"formula": "LaBi2TaO7", "space_group": "Imma", "property": "electronic permittivity and Born charges", "method": {"name": "HSE06 perturbation theory, with the ions held, on the structure from r²SCAN", "program": "dft", "known_error": "In our tests of HSE06 on 19 crystals without moments, the electronic permittivity was typically 2% from the measured one, and at worst 35% too low."}, "notes": ["The indices and the reflectance, at normal incidence, hold well below the gap and above the vibrations, and the polarisability is by Clausius and Mossotti's relation. A single permittivity is a mean over directions, and the single index and the reflectance follow from the mean electronic permittivity. The principal indices are listed lowest first, and the birefringence is their spread.", "Tensors have x along a and y in the plane of a and b, and a Born tensor is that of the atom at its site's listed position, with a row for each direction of the field. An element's sites are numbered in the structure's order.", "The values leave out spin–orbit coupling.", "The remaining notes are on the crystal's structure and ground state.", "With spin–orbit coupling a gap in r²SCAN is usually too narrow, so it needn't be nearer the real one than the gap without."], "caution": "Some of these results are doubtful; see the notes after them.", "structure": {"cell": {"a": 7.674, "b": 7.787, "c": 11.022}, "sites": [["La", "4c", 0.25, 0.25, 0.25], ["Bi", "4a", 0, 0, 0], ["Bi", "4d", 0.25, 0.25, 0.75], ["Ta", "4b", 0, 0, 0.5], ["O", "4e", 0, 0.25, 0.1284], ["O", "4e", 0, 0.25, 0.4725], ["O", "4e", 0, 0.25, 0.869], ["O", "16j", 0.1905, 0.0115, 0.6233]], "relaxed_in": "r²SCAN", "starting_structure": "a calculated one from the Materials Project"}, "values": {"electronic_permittivity": 5.4, "refractive_index": 2.32, "principal_refractive_indices": [2.292, 2.335, 2.346], "birefringence": 0.054, "reflectance_below_the_gap": 0.159, "electronic_polarisability_Å3_per_formula_unit": 23.4, "electronic_permittivity_tensor": [[5.45, 0, 0], [0, 5.51, 0], [0, 0, 5.26]], "born_charges_e": [{"site": "La", "mean": 4.31, "tensor": [[3.92, 0, 0.62], [0, 4.4, 0], [0.84, 0, 4.61]]}, {"site": "Bi1", "mean": 4.98, "tensor": [[4.36, 0, 0], [0, 6.16, -0.22], [0, -0.49, 4.41]]}, {"site": "Bi2", "mean": 4.97, "tensor": [[4.17, 0, -1.15], [0, 5.28, 0], [-1.18, 0, 5.45]]}, {"site": "Ta", "mean": 7.93, "tensor": [[8.9, 0, 0], [0, 7.96, 0.18], [0, -0.49, 6.94]]}, {"site": "O1", "mean": -3.06, "tensor": [[-2.7, 0, 0], [0, -3.36, 0], [0, 0, -3.11]]}, {"site": "O2", "mean": -3.21, "tensor": [[-1.61, 0, 0], [0, -6.23, 0], [0, 0, -1.79]]}, {"site": "O3", "mean": -3.24, "tensor": [[-3.49, 0, 0], [0, -2.99, 0], [0, 0, -3.24]]}, {"site": "O4", "mean": -3.17, "tensor": [[-3.39, -0.29, -1.13], [-0.26, -2.81, -0.63], [-1.04, -0.58, -3.32]]}]}, "ground_state": {"method": "r²SCAN", "program": "dft", "energy_above_hull_meV_per_atom": 80, "magnetic_order": "none"}, "notes_on_the_results": {"notes": ["The structure's stability wasn't tested in HSE06. In r²SCAN a vibration at Γ is imaginary, at 166i cm⁻¹.", "The remaining notes are on the crystal's structure and ground state.", "Without spin–orbit coupling, a wide gap in r²SCAN of an oxide of Bi is typically within about 10% of the measured edge of absorption."]}, "run_times": {"this_property": ["HSE06 single point (22 atoms, 16 k-points): 16 s on 16 vCPUs (Intel Xeon).", "HSE06 DFPT permittivity and Born charges with their ground state (22 atoms, 16 k-points, further k-points of its own for the field's response): 3.4 min on 16 vCPUs (Intel Xeon).", "Together these used 59 vCPU-minutes."]}}